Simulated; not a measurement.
{"formula": "VP4O12", "space_group": "C2/c", "property": "magnetic ground state among collinear orders", "method": {"name": "r²SCAN+U (U = 1 eV on V)", "program": "dft", "known_error": "On oxides and halides with a U in our tests, it told rightly whether a magnet has a net moment or is an antiferromagnet in 158 of 184, missed measured ordered moments by 0.3 μB on average, and gave an order to 10 of 11 that really have none. Its competing phases and elements may have used any of our builds. Put on one zero, their energies agreed within 0.13 meV per atom in nine of ten, but about one magnetic run in fifty ended in another state."}, "notes": ["The moments are spins alone, and a site's is that within a sphere whose radius is about 0.4 of its atom's shortest bond.", "A U can give moments to a compound with one d electron that really has none, as it does the metal SrVO₃, and VO₂, whose ions really pair."], "caution": "Some of these results are doubtful; see the notes after them.", "values": {"magnetic_order": "antiferromagnetic", "kind_of_order_is_decided_in_this_method": false, "net_moment_μB_per_formula_unit": 0.0, "site_moments_μB": {"V": [0.82, -0.82]}, "list_of_orders": [{"order": "spins opposed in all of the V–V pairs at 5.27 Å and none at 5.63 Å", "energy_meV_per_magnetic_atom": -0.4}, {"order": "spins opposed in all of the V–V pairs at 5.27 Å and half at 5.63 Å", "energy_meV_per_magnetic_atom": -0.4}, {"order": "the ground state's order (spins opposed in all of the V–V pairs at 5.27 Å and all at 5.63 Å)", "energy_meV_per_magnetic_atom": -0.3}, {"order": "spins opposed in half of the V–V pairs at 5.27 Å and none at 5.63 Å", "energy_meV_per_magnetic_atom": -0.2}, {"order": "parallel spins", "energy_meV_per_magnetic_atom": 0}]}, "structure": {"cell": {"a": 9.256, "b": 13.602, "c": 7.478, "beta": 112.52}, "sites": [["V", "4e", 0, 0.1365, 0.25], ["P", "8f", 0.051, 0.3374, 0.0919], ["P", "8f", 0.1376, 0.0787, 0.6992], ["O", "4e", 0, 0.391, 0.25], ["O", "4e", 0, 0.8743, 0.25], ["O", "8f", -0.063, 0.3467, 0.8961], ["O", "8f", 0.1196, 0.031, 0.1905], ["O", "8f", 0.1072, 0.2341, 0.179], ["O", "8f", 0.144, 0.1259, 0.5211], ["O", "8f", 0.2121, 0.3933, 0.1213]], "relaxed_in": "r²SCAN+U (U = 1 eV on V)", "starting_structure": "a calculated one from the Materials Project"}, "ground_state": {"method": "r²SCAN+U", "program": "dft", "energy_above_hull_meV_per_atom": 29}, "notes_on_the_results": {"notes": ["By their coarse meshes of k-points, the list's energies can be several meV off.", "The lowest orders that were compared lie within 1 meV per magnetic atom of each other, so in this method the crystal would order only below about 10 K, if at all, unless other pairs of spins couple more strongly.", "The crystal's relaxation moved far from the starting structure.", "Another structure of this formula, one from the Materials Project in space group Pbcn, lies 10 meV per atom below the crystal.", "The magnetic order is undecided, since the lowest states are too close to rank with confidence. One of them has a net moment of 1.0 μB per formula unit, and the values are for another. Spins are opposed in all of the V–V pairs at 5.27 Å and in all at 5.63 Å. The spins form alternating (001) layers, 3.5 Å apart.", "This is the lowest state found from 15 collinear starts. The list's distances and energies, per V, are from rougher runs with fewer k-points, on the structure relaxed from parallel spins. With the full k-points, and relaxed only where that promised a gain, this state lies 0.3 meV per V below parallel spins. Relaxing this order promised next to no gain, so its structure is the one to which the parallel start relaxed. The order that is lowest in the list has no final run to set against this one, so the pattern of the opposed spins is in doubt. The gap depends on the order: in r²SCAN+U and on the same k-points, another state, with a net moment of 1.0 μB per formula unit, has a gap that is 0.15 eV narrower. The list leaves out further states, from −0.1 up.", "The electrons with a U may settle in several states, and this is the lowest that a search found in this cell."]}}